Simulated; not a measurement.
{"material": "amorphous C₆₂H₃₈ at 2.084 g/cm³", "family": "covalent amorphous films", "design": {"base": "C", "second": "H", "second_percent": 38, "third": null, "third_percent": 0, "fourth": null, "fourth_percent": 0, "packing": 81}, "nominal_atomic_percent": {"C": 62.0, "H": 38.0}, "method": "One cell of this glass, which learned potentials quenched from the melt and DFT then relaxed. One cell's values scatter about the glass's. Springs hindered gas molecules from forming while it was hot, and where there is Si they also hinder any O from bonding to C or H. The density is an input. So fast a quench leaves far more dangling bonds than a real film has, and the composition may really crystallise or unmix. VASP then calculated the cells in r²SCAN+rVV10 at one k-point, without spin. A cell counts as relaxed if no force is over 0.15 eV/Å. A learned potential proposes how the ions follow a strain or a field, and directions in which it slides are pinned. That can leave one cell's modulus a fifth too high. The moduli are Voigt's averages, an upper bound. Neighbours are counted within 0.4 Å of the sum of their covalent radii but not across four-membered rings, and their means are over the atoms other than hydrogen. The mean bond length averages each kind of bond's median, and leaves out bonds to hydrogen. The formation energy is from the elements' crystals and molecules, whose runs had their own cutoff and k-meshes, with no correction. The electrons' responses are plain r²SCAN's. The spectrum is of independent electrons on a finer mesh, with the empty bands raised by HSE06's shift. The index is at 633 nm, from ε∞ in a finite field, with that spectrum's dispersion. A defect's absorption can pull a cell's index below √ε∞.", "check_against_measurements": {"summary": "Against measurements on deposited films, at their measured densities, this method's mean error, and its root-mean-square error in a change, were: Young's modulus 15% high and 31% (9 cases, and 4 with no value); index 31% high and 76% (10 cases, and 7 with no value); dielectric constant κ 4% low and 23% (13 cases, and 1 with no value). Over amorphous materials of all sorts, they were 1% high and 2% for 50 bond lengths, and 1% high and 13% for 53 coordination numbers. The index did no better than predicting no change. No formation energy or thermal conductivity was compared.", "properties": {"Young's modulus": {"bar": "missed, with an error in a change of 31%, against a bar of 22% and 143% for predicting no change", "least_change_taken_as_resolved": "37%"}, "dielectric constant κ": {"bar": "missed, with an error in a change of 23%, against a bar of 15% and 40% for predicting no change", "least_change_taken_as_resolved": "27%"}, "mean bond length": {"bar": "missed, with an error in a change of 2.7% among films, against a bar of 2% and 22% for predicting no change", "least_change_taken_as_resolved": "4%"}, "mean coordination number": {"bar": "missed, with an error in a change of 13% (15% among films), against a bar of 10% and 69% for predicting no change", "least_change_taken_as_resolved": "17%"}}, "failed": {"refractive index": "an error in a change of 76%, against a bar of 3.5% and 18% for predicting no change"}}, "atoms_in_the_cell": {"C": 84, "H": 52}, "density_g_per_cm3": 2.084, "youngs_modulus_gpa": 195.206, "mean_coordination": 3.405, "mean_bond_length_angstrom": 1.476, "formation_energy_ev_per_atom": 0.185, "pressure_gpa": 11.61, "bulk_modulus_gpa": 159.903, "shear_modulus_gpa": 75.28, "hse06_gap_between_levels_at_gamma_ev": 0.984, "failures": ["It gave no response to a field. The electrons didn't reach self-consistency."], "structure_from_the_learned_potential": {"cubic_cell_side_angstrom": 9.457, "positions_angstrom": {"C": [[0.095, 5.814, 3.818], [8.901, 6.94, 3.225], [8.186, 2.423, 2.909], [1.693, 0.331, 2.67], [0.096, 2.419, 5.669], [1.785, 3.233, 8.14], [2.839, 3.878, 5.278], [2.186, 2.102, 7.15], [5.986, 6.754, 4.807], [7.037, 3.854, 6.995], [1.588, 4.167, 4.825], [9.317, 8.28, 3.026], [5.918, 1.739, 2.395], [2.935, 0.953, 7.93], [0.732, 3.01, 4.439], [5.211, 4.844, 2.452], [6.963, 7.318, 1.736], [5.18, 7.788, 0.101], [3.887, 4.795, 4.694], [2.393, 2.335, 0.924], [2.219, 6.526, 4.98], [6.517, 4.236, 2.647], [1.151, 7.664, 8.099], [7.697, 6.51, 2.608], [0.232, 6.488, 7.578], [6.677, 2.672, 6.44], [2.709, 3.108, 9.278], [0.445, 5.398, 0.672], [3.45, 6.194, 1.592], [4.043, 9.033, 2.703], [8.775, 1.144, 2.565], [4.933, 5.948, 1.683], [3.967, 4.4, 3.145], [4.032, 3.481, 9.109], [6.438, 3.046, 9.305], [7.19, 6.288, 6.824], [5.53, 5.091, 8.104], [4.87, 1.966, 4.583], [6.852, 2.861, 2.672], [5.991, 8.904, 8.99], [0.712, 1.265, 2.249], [6.728, 4.264, 8.428], [5.07, 2.905, 0.418], [1.201, 8.57, 3.101], [8.41, 0.116, 7.003], [3.531, 6.241, 4.866], [3.422, 1.721, 1.696], [4.779, 2.096, 1.486], [3.878, 0.142, 5.811], [0.523, 6.72, 0.668], [7.582, 5.117, 2.798], [9.078, 3.368, 3.514], [7.881, 5.133, 8.868], [8.761, 4.682, 3.405], [7.45, 8.662, 1.532], [3.05, 0.628, 2.476], [2.263, 7.998, 7.081], [5.122, 9.169, 3.748], [7.425, 4.937, 6.237], [0.92, 1.527, 6.551], [1.818, 7.792, 5.63], [8.674, 4.727, 0.4], [1.671, 7.432, 0.122], [4.639, 7.212, 5.306], [5.766, 6.204, 7.347], [7.115, 9.318, 0.393], [4.538, 8.7, 5.033], [3.69, 7.865, 7.603], [8.187, 6.374, 8.033], [2.976, 6.642, 0.204], [1.07, 2.171, 1.304], [4.305, 4.507, 8.237], [8.386, 9.23, 2.476], [5.688, 1.088, 3.776], [1.248, 5.54, 4.557], [3.222, 9.217, 7.089], [7.101, 7.293, 5.688], [9.368, 1.103, 7.618], [3.207, 2.662, 6.135], [4.574, 6.89, 6.796], [3.96, 7.521, 9.012], [5.757, 6.955, 1.125], [2.888, 4.966, 2.25], [3.934, 1.549, 5.435]], "H": [[3.478, 4.882, 7.665], [7.91, 7.25, 8.626], [0.492, 8.507, 8.207], [0.191, 6.52, 6.499], [7.656, 0.769, 0.165], [0.751, 3.144, 8.439], [5.334, 0.313, 8.844], [6.932, 2.517, 5.41], [2.749, 4.221, 1.498], [8.713, 1.819, 5.34], [4.51, 8.842, 1.743], [0.742, 7.907, 5.593], [6.104, 1.907, 6.935], [1.847, 7.741, 3.305], [3.853, 3.327, 3.152], [9.066, 7.286, 0.704], [1.86, 4.173, 7.601], [8.487, 3.794, 0.892], [3.879, 1.358, 8.29], [5.926, 8.523, 3.438], [6.098, 7.004, 3.775], [0.311, 2.726, 0.794], [4.848, 4.602, 5.167], [6.296, 8.653, 7.972], [4.007, 3.075, 6.771], [3.227, 7.026, 2.234], [2.19, 8.634, 5.063], [9.148, 3.239, 6.252], [1.814, 8.413, 0.576], [1.194, 0.651, 5.964], [7.688, 4.819, 5.204], [1.33, 4.791, 0.655], [7.169, 2.933, 0.631], [8.85, 9.107, 6.126], [6.502, 1.017, 1.838], [6.693, 1.007, 4.207], [6.578, 2.162, 8.68], [6.045, 5.679, 4.826], [5.092, 3.006, 4.508], [6.81, 8.276, 6.044], [2.814, 5.755, 9.053], [1.395, 2.262, 4.009], [3.86, 6.071, 6.817], [2.37, 0.659, 8.807], [0.719, 5.544, 7.795], [8.139, 8.788, 7.689], [8.031, 7.398, 5.144], [7.494, 0.591, 6.673], [0.391, 0.716, 8.513], [3.525, 8.144, 2.996], [1.931, 5.131, 2.702], [8.813, 1.984, 7.948]]}}, "structure_relaxed_by_dft": {"cubic_cell_side_angstrom": 9.457, "positions_angstrom": {"C": [[0.08, 5.81, 3.84], [8.893, 6.933, 3.209], [8.192, 2.42, 2.879], [1.716, 0.319, 2.672], [0.079, 2.433, 5.685], [1.787, 3.237, 8.136], [2.838, 3.882, 5.282], [2.178, 2.096, 7.149], [6.003, 6.772, 4.802], [7.012, 3.854, 7.015], [1.594, 4.165, 4.814], [9.354, 8.259, 2.984], [5.918, 1.734, 2.396], [2.936, 0.954, 7.928], [0.732, 3.0, 4.45], [5.197, 4.833, 2.435], [6.933, 7.33, 1.746], [5.167, 7.805, 0.099], [3.884, 4.805, 4.69], [2.393, 2.321, 0.924], [2.214, 6.548, 4.964], [6.51, 4.227, 2.647], [1.152, 7.68, 8.094], [7.69, 6.511, 2.615], [0.233, 6.511, 7.575], [6.643, 2.667, 6.476], [2.715, 3.108, 9.273], [0.468, 5.393, 0.683], [3.425, 6.17, 1.569], [4.079, 9.036, 2.695], [8.781, 1.126, 2.576], [4.914, 5.936, 1.676], [3.954, 4.385, 3.145], [4.035, 3.461, 9.108], [6.444, 3.047, 9.318], [7.203, 6.321, 6.859], [5.538, 5.085, 8.12], [4.883, 1.979, 4.584], [6.852, 2.858, 2.659], [5.984, 8.928, 8.989], [0.73, 1.251, 2.264], [6.738, 4.262, 8.45], [5.072, 2.908, 0.43], [1.226, 8.547, 3.102], [8.411, 0.104, 7.005], [3.526, 6.258, 4.838], [3.42, 1.725, 1.702], [4.776, 2.097, 1.494], [3.908, 0.143, 5.818], [0.544, 6.719, 0.671], [7.564, 5.111, 2.822], [9.079, 3.356, 3.51], [7.904, 5.136, 8.872], [8.745, 4.67, 3.43], [7.448, 8.669, 1.536], [3.063, 0.619, 2.478], [2.262, 8.009, 7.069], [5.141, 9.182, 3.75], [7.385, 4.952, 6.257], [0.903, 1.529, 6.562], [1.805, 7.812, 5.623], [8.701, 4.719, 0.4], [1.682, 7.433, 0.104], [4.643, 7.211, 5.295], [5.779, 6.207, 7.358], [7.126, 9.328, 0.392], [4.549, 8.701, 5.035], [3.687, 7.86, 7.592], [8.191, 6.4, 8.052], [2.973, 6.61, 0.165], [1.067, 2.144, 1.29], [4.329, 4.469, 8.199], [8.408, 9.217, 2.46], [5.71, 1.096, 3.789], [1.247, 5.548, 4.541], [3.25, 9.223, 7.087], [7.11, 7.311, 5.701], [9.353, 1.103, 7.63], [3.197, 2.652, 6.127], [4.567, 6.873, 6.791], [3.962, 7.513, 9.002], [5.74, 6.973, 1.136], [2.867, 4.948, 2.255], [3.942, 1.558, 5.428]], "H": [[3.498, 4.847, 7.631], [7.919, 7.265, 8.662], [0.501, 8.532, 8.208], [0.159, 6.567, 6.495], [7.668, 0.779, 0.156], [0.75, 3.149, 8.441], [5.338, 0.356, 8.891], [6.852, 2.509, 5.434], [2.695, 4.181, 1.532], [8.677, 1.841, 5.367], [4.563, 8.884, 1.735], [0.727, 7.924, 5.587], [6.198, 1.849, 7.02], [1.884, 7.734, 3.341], [3.844, 3.307, 3.159], [9.09, 7.294, 0.706], [1.857, 4.182, 7.599], [8.497, 3.789, 0.9], [3.868, 1.37, 8.309], [5.951, 8.542, 3.438], [6.114, 7.057, 3.777], [0.296, 2.683, 0.772], [4.845, 4.625, 5.176], [6.28, 8.706, 7.958], [3.99, 3.069, 6.773], [3.162, 7.02, 2.183], [2.184, 8.644, 5.047], [9.151, 3.265, 6.272], [1.851, 8.411, 0.572], [1.176, 0.654, 5.963], [7.542, 4.821, 5.202], [1.358, 4.79, 0.639], [7.194, 2.92, 0.624], [8.861, 9.111, 6.123], [6.485, 1.005, 1.829], [6.723, 1.026, 4.224], [6.565, 2.166, 8.686], [6.056, 5.698, 4.774], [5.083, 3.022, 4.481], [6.814, 8.303, 6.036], [2.791, 5.745, 8.986], [1.398, 2.243, 4.037], [3.863, 6.051, 6.811], [2.359, 0.643, 8.797], [0.722, 5.558, 7.771], [8.151, 8.759, 7.679], [8.052, 7.401, 5.17], [7.489, 0.569, 6.672], [0.377, 0.726, 8.534], [3.582, 8.117, 2.951], [1.919, 5.129, 2.721], [8.782, 1.982, 7.954]]}}, "run_times": ["melt and quenches on learned NEPs in LAMMPS, and an anneal on PET-MAD-S 1.6, 6 runs (136 to 137 atoms): 8,360 to 8,798 s each on 4 vCPUs (AMD EPYC).", "r²SCAN+rVV10 relaxation in VASP, 6 runs (136 to 137 atoms): 298 to 541 s each on 16 vCPUs (AMD EPYC, Intel Xeon).", "r²SCAN response to a field in VASP, with no result, 2 runs: 2,312 to 3,628 s each on 16 vCPUs (AMD EPYC, Intel Xeon).", "r²SCAN+rVV10 elastic constants in VASP, 6 runs (136 to 137 atoms): 654 to 1,258 s each on 16 vCPUs (AMD EPYC, Intel Xeon).", "HSE06 levels in VASP, 4 runs (136 to 137 atoms): 48 to 93 s each on 16 vCPUs (AMD EPYC, Intel Xeon).", "r²SCAN optical spectrum in VASP, 4 runs (136 to 137 atoms): 237 to 426 s each on 16 vCPUs (AMD EPYC, Intel Xeon).", "r²SCAN response to a field in VASP, 2 runs (137 atoms): 815 to 1,288 s each on 16 vCPUs (AMD EPYC).", "r²SCAN+rVV10 force constants in VASP (137 atoms): 936 s on 16 vCPUs (AMD EPYC).", "r²SCAN+rVV10 force constants in VASP, with no result: 425 s on 16 vCPUs (Intel Xeon)."]}